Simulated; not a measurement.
{"material": "TiSi₂ on InP(001)", "family": "semiconductors under one contact", "design": {"semiconductor": "InP", "face": "(001)", "contact": "TiSi2"}, "name": "TiSi₂ on InP(001)", "semiconductor": "InP", "semiconductor_face": "(001)", "contact": "TiSi2", "contact_structure": "C54", "contact_space_group": "Fddd", "spin": "none, so any magnetic order is left out", "terminating_element": null, "segregated_element": null, "method": "Periodic cells of alternating semiconductor and contact, each with two interfaces and its own orientation of the contact, which takes the strain. The learned potential PET-MAD chose each cell's endings and arrangement. Our DFT code then relaxed all but the semiconductor's middle in r²SCAN (PAW, 480 eV). A barrier joins r²SCAN's Fermi level to the bulk's HSE06 band edges through the electrostatic potential in that middle, with spin–orbit coupling in the valence edge. It and the interface energy are means of the cell's two interfaces. The interface energy is against the bulk semiconductor and the strained contact, whose strain energy is the learned potential's, at the chemical potentials given, which are in the middle of any range that is left free, and against the pure element for any added atoms. That with no reservoir has each cell at the potentials that favour it least, of those that the two crystals allow. A relaxation has settled once its forces are under 0.12 eV/Å and the next step promises under 0.03 eV, or once they are under 0.35 eV/Å and two steps have gained under 0.03 eV.", "check_against_measurements": {"summary": "The calculated electron barriers were compared with 84 published values, for cleanly laid metals and a few silicides on 16 semiconductors, and their difference between two semiconductors under one contact was 0.42 eV off (root mean square), or 0.38 eV without two partly finished cases. Diamond, SiC, GaN and ZnO were then set aside, as their barriers had been 0.6 to 1.2 eV off in separate checks of changing the contact, and on the other eleven it was 0.30 eV off, against 0.58 eV for predicting none, with barriers that were 0.16 eV too low on average, and nearly 0.4 eV on ZnS, ZnTe and CdTe. The difference between two contacts on one III–V crystal was worse than predicting none, and so was that between two nitrides or other such compounds on Si or Ge. On Ge, counting a later comparison, six of the seven contacts that were calculated under 0.35 eV measure 0.49 to 0.60. The ordered alloys, InAs, GaSb, AlSb, AlP, BP, BAs, BeTe, CdSe, the polar faces of CdS, compound contacts on any of these but Si and Ge, hole barriers, interface energies and the effect of changing the face are unchecked.", "properties": {"electron barrier": {"bar": "missed, with an error in a change of 0.42 eV, against a bar of 0.40 and 1.50 for predicting no change, once two partly finished cases are counted", "least_change_taken_as_resolved": "0.45 eV"}}, "failed": {"a barrier's change between two contacts on one III–V crystal": "an error in a change of 0.22 eV, against a bar of 0.40 and 0.17 for predicting no change", "a barrier's change between two nitrides or other such compounds on Si or Ge": "an error in a change of 0.36 eV, against a bar of 0.40 and 0.26 for predicting no change"}}, "notes": ["every interface is clean and at 0 K; the search lets the outer 3 to 4 Å of each crystal mix, which for a reactive metal can take up most or all of the contact, as that may be only 11 Å thick", "the search is short and can miss the lowest arrangement, and the barriers have no image lowering or band bending", "the k-mesh is shifted to leave out the zone's centre, so states at a band's very edge aren't sampled; a negative barrier means that the Fermi level lies in the band, and its size is rough", "VASP supplied the band edges' small steps from the k-mesh to the true extrema, and the spin–orbit shift"], "caution": "Some of these results are doubtful; see the notes after them.", "electron_barrier_eV": 0.33, "hole_barrier_eV": 1.01, "hse06_band_gap_eV": 1.34, "interface_energy_J_per_m2": 1.08, "interface_energy_with_no_reservoir_J_per_m2": 1.66, "values_are": "means over the cells", "cells_without_a_result": 0, "barrier_standard_error_eV": 0.11, "barrier_standard_error_is": "from the difference between a cell's two interfaces", "chemical_potentials_against_the_elements_eV": {"In": -0.38, "P": -0.38, "Ti": -0.79, "Si": -0.4}, "cells": [{"contact_face": "(010)", "contact_strains_percent": [3.1, -0.4], "area_angstrom2": 104.6, "formula": "In48P53Si57Ti35", "electron_barrier_eV": 0.41, "hole_barrier_eV": 0.93, "interface_energy_J_per_m2": 1.0, "rough_electron_barriers_at_the_semiconductors_upper_and_lower_faces_from_the_field_in_its_middle_eV": [0.21, 0.62], "k_mesh": [4, 2, 1], "largest_force_eV_per_angstrom": 0.068, "relaxation_settled": true, "thickest_mixed_layer_angstrom": 1.4, "contact_atoms": 92, "contact_atoms_over_3.6_angstrom_from_the_semiconductors": 51, "structure_from_the_learned_potential": {"lattice_angstrom": [[-8.349, 0.0, 0.0], [-4.174, -12.523, 0.0], [4.092, 2.181, 37.027]], "species": ["Si", "Si", "Si", "Si", "Si", "Ti", "Ti", "Ti", "Ti", "Ti", "Si", "Si", "Si", "Si", "Si", "Ti", "Si", "Si", "Ti", "Ti", "Ti", "P", "Ti", "Si", "P", "P", "P", "Si", "P", "P", "In", "In", "In", "In", "In", "In", "P", "P", "P", "P", "P", "P", "In", "In", "In", "In", "In", "In", "P", "P", "P", "P", "P", "P", "In", "In", "In", "In", "In", "In", "P", "P", "P", "P", "P", "P", "In", "In", "In", "In", "In", "In", "P", "P", "P", "P", "P", "P", "In", "In", "In", "In", "In", "In", "P", "P", "P", "P", "P", "P", "In", "In", "In", "In", "In", "In", "P", "P", "P", "P", "P", "P", "In", "In", "In", "In", "In", "In", "P", "P", "P", "P", "P", "P", "In", "In", "In", "In", "In", "In", "P", "P", "P", "P", "Ti", "Ti", "Ti", "Ti", "Ti", "Si", "Si", "Si", "Si", "P", "Si", "Si", "Si", "Si", "Ti", "Ti", "Ti", "Ti", "Ti", "Si", "Si", "Si", "Si", "Si", "Si", "Si", "Si", "Si", "Si", "Ti", "Ti", "Ti", "Ti", "Ti", "Si", "Si", "Si", "Si", "Si", "Si", "Si", "Si", "Si", "Si", "Ti", "Ti", "Ti", "Ti", "Ti", "Si", "Si", "Si", "Si", "Si", "Si", "Si", "Si", "Si", "Si", "Ti", "Ti", "Ti", "Ti", "Ti", "Si", "Si", "Si", "Si", "Si"], "cartesian_positions_angstrom": [[-8.088, -0.456, -15.728], [-3.99, -7.978, -15.549], [-8.25, -10.343, -15.5], [-8.149, -5.397, -15.516], [-4.034, -2.93, -15.469], [-3.918, -5.488, -14.954], [-8.222, -7.856, -14.84], [-8.104, -2.961, -14.802], [-4.057, -0.358, -14.796], [-3.95, -10.484, -14.775], [-6.352, -11.121, -14.245], [-6.159, -6.416, -14.235], [-1.905, -4.306, -14.214], [-6.075, -1.584, -14.163], [-10.288, -9.073, -13.926], [-1.079, -0.851, -13.643], [-10.216, -6.633, -13.513], [-10.186, -11.474, -13.475], [-4.152, -7.746, -12.863], [-3.834, -2.587, -12.845], [-8.083, -5.286, -12.766], [-6.833, -7.946, -12.75], [-8.078, -10.225, -12.746], [-4.887, -5.021, -12.686], [-6.431, -3.261, -12.617], [-3.116, -0.122, -12.552], [-1.216, -3.076, -12.524], [-5.215, -10.004, -12.444], [-12.136, -11.859, -12.419], [-4.29, -6.269, -10.963], [-9.99, -6.221, -10.509], [-9.836, -10.474, -10.485], [-5.724, -2.186, -10.28], [-6.786, -6.242, -10.192], [-6.715, -10.407, -10.198], [-2.643, -2.16, -10.201], [-10.4, -8.376, -9.022], [-10.374, -12.527, -8.998], [-2.076, -0.031, -8.886], [-2.024, -4.226, -8.822], [-6.367, -8.332, -8.756], [-6.276, -4.139, -8.739], [-8.45, -8.358, -7.324], [-8.358, -4.077, -7.304], [-4.142, -8.339, -7.491], [-4.136, -4.263, -7.364], [-4.174, -0.035, -7.371], [0.056, 0.021, -7.464], [-8.361, -6.233, -5.891], [-8.345, -1.994, -5.876], [-4.164, -6.328, -5.895], [-4.169, -2.132, -5.905], [-8.363, -10.47, -5.89], [-4.16, -10.42, -5.959], [-6.262, -10.436, -4.428], [-6.262, -6.262, -4.428], [-10.436, -10.436, -4.428], [-2.087, -6.262, -4.428], [-2.087, -2.087, -4.428], [-6.262, -2.087, -4.428], [-6.262, -8.349, -2.952], [-6.262, -4.174, -2.952], [-10.436, -8.349, -2.952], [-2.087, -4.174, -2.952], [-6.262, -12.524, -2.952], [-10.436, -12.524, -2.952], [0.0, 0.0, -1.476], [-4.174, -8.349, -1.476], [-4.174, 0.0, -1.476], [-8.349, -8.349, -1.476], [-8.349, -4.174, -1.476], [-4.174, -4.174, -1.476], [-4.174, -10.436, 0.0], [-4.174, -6.262, 0.0], [-8.349, -10.436, 0.0], [-8.349, -6.262, 0.0], [-8.349, -2.087, 0.0], [-4.174, -2.087, 0.0], [-6.262, -2.087, 1.476], [-10.436, -10.436, 1.476], [-2.087, -2.087, 1.476], [-6.262, -10.436, 1.476], [-6.262, -6.262, 1.476], [-2.087, -6.262, 1.476], [-10.436, -12.524, 2.952], [-10.436, -8.349, 2.952], [-6.262, -12.524, 2.952], [-6.262, -8.349, 2.952], [-6.262, -4.174, 2.952], [-2.087, -4.174, 2.952], [-4.174, -4.174, 4.428], [-4.174, 0.0, 4.428], [-8.349, -4.174, 4.428], [0.0, 0.0, 4.428], [-4.174, -8.349, 4.428], [-8.349, -8.349, 4.428], [-4.102, -2.099, 5.903], [-8.311, -10.445, 5.936], [-8.474, -2.066, 5.897], [-4.194, -10.44, 5.926], [-4.124, -6.266, 5.906], [-8.387, -6.258, 5.925], [-2.099, -6.163, 7.484], [-2.116, -2.078, 7.57], [-6.239, -6.303, 7.295], [-6.294, -2.106, 7.151], [-10.438, -10.421, 7.35], [-6.238, -10.505, 7.474], [-6.42, -4.149, 8.651], [-6.183, -0.113, 8.719], [-6.252, -8.335, 8.881], [-10.298, -8.342, 8.882], [-2.012, -4.137, 9.099], [-6.467, -12.497, 9.117], [-4.369, -3.73, 10.024], [-8.286, -0.4, 10.022], [-4.091, -8.319, 10.228], [-8.827, -11.618, 10.54], [-7.851, -5.114, 10.562], [-8.253, -8.338, 10.606], [-4.135, -10.733, 11.496], [-3.97, -5.866, 11.517], [-8.505, -2.548, 11.684], [-3.409, -1.866, 11.879], [-1.987, -4.377, 11.918], [-6.18, -12.025, 12.021], [-6.07, -6.986, 12.102], [-6.088, -2.021, 12.109], [-10.383, -9.626, 12.138], [-10.33, -7.023, 12.744], [-6.137, -9.524, 12.774], [-6.098, -4.49, 12.836], [-10.421, -12.12, 12.871], [-8.223, -10.755, 13.318], [-8.27, -5.775, 13.331], [-8.351, -0.768, 13.355], [-4.057, -8.271, 13.396], [-4.047, -3.286, 13.503], [-8.239, -8.302, 13.951], [-4.046, -10.764, 14.037], [-4.069, -5.78, 14.04], [-4.106, -0.652, 14.042], [-8.174, -3.295, 14.067], [-1.966, -4.486, 14.733], [-6.106, -12.068, 14.79], [-6.136, -2.003, 14.814], [-6.168, -7.025, 14.839], [-10.345, -9.489, 14.886], [-6.138, -4.518, 15.378], [-1.972, -2.019, 15.306], [-10.339, -12.017, 15.394], [-6.116, -9.522, 15.347], [-10.328, -7.0, 15.319], [-4.045, -3.231, 16.127], [-8.245, -0.771, 16.108], [-8.227, -10.764, 16.06], [-4.056, -8.263, 16.151], [-8.239, -5.771, 16.109], [-4.061, -5.755, 16.814], [-8.232, -3.262, 16.8], [-4.064, -0.735, 16.799], [-4.052, -10.78, 16.828], [-8.234, -8.273, 16.782], [-6.152, -7.016, 17.444], [-1.971, -4.502, 17.417], [-6.146, -1.996, 17.438], [-6.146, -12.022, 17.427], [-10.316, -9.521, 17.483], [-6.138, -9.516, 18.134], [-10.326, -7.008, 18.124], [-6.142, -4.508, 18.122], [-1.966, -1.999, 18.104], [-10.325, -12.029, 18.171], [-4.052, -8.265, 18.909], [-8.233, -5.768, 18.874], [-4.048, -3.252, 18.872], [-8.247, -0.751, 18.895], [-8.228, -10.773, 18.847], [-4.059, -5.751, 19.423], [-8.23, -3.256, 19.385], [-4.056, -0.759, 19.441], [-4.051, -10.771, 19.464], [-8.242, -8.267, 19.451], [-1.971, -4.505, 20.198], [-6.14, -1.989, 20.184], [-6.146, -12.026, 20.2], [-10.321, -9.532, 20.279], [-6.157, -6.996, 20.219], [-10.337, -6.994, 20.899], [-6.147, -4.5, 20.886], [-1.97, -2.007, 20.88], [-10.384, -12.072, 21.006], [-6.169, -9.495, 20.962]]}, "structure_relaxed_in_r2scan": {"lattice_angstrom": [[-8.349, 0.0, 0.0], [-4.174, -12.523, 0.0], [4.084, 2.203, 37.073]], "species": ["Si", "Si", "Si", "Si", "Si", "Ti", "Ti", "Ti", "Ti", "Ti", "Si", "Si", "Si", "Si", "Si", "Ti", "Si", "Si", "Ti", "Ti", "Ti", "P", "Ti", "Si", "P", "P", "P", "Si", "P", "P", "In", "In", "In", "In", "In", "In", "P", "P", "P", "P", "P", "P", "In", "In", "In", "In", "In", "In", "P", "P", "P", "P", "P", "P", "In", "In", "In", "In", "In", "In", "P", "P", "P", "P", "P", "P", "In", "In", "In", "In", "In", "In", "P", "P", "P", "P", "P", "P", "In", "In", "In", "In", "In", "In", "P", "P", "P", "P", "P", "P", "In", "In", "In", "In", "In", "In", "P", "P", "P", "P", "P", "P", "In", "In", "In", "In", "In", "In", "P", "P", "P", "P", "P", "P", "In", "In", "In", "In", "In", "In", "P", "P", "P", "P", "Ti", "Ti", "Ti", "Ti", "Ti", "Si", "Si", "Si", "Si", "P", "Si", "Si", "Si", "Si", "Ti", "Ti", "Ti", "Ti", "Ti", "Si", "Si", "Si", "Si", "Si", "Si", "Si", "Si", "Si", "Si", "Ti", "Ti", "Ti", "Ti", "Ti", "Si", "Si", "Si", "Si", "Si", "Si", "Si", "Si", "Si", "Si", "Ti", "Ti", "Ti", "Ti", "Ti", "Si", "Si", "Si", "Si", "Si", "Si", "Si", "Si", "Si", "Si", "Ti", "Ti", "Ti", "Ti", "Ti", "Si", "Si", "Si", "Si", "Si"], "cartesian_positions_angstrom": [[-8.06, -0.466, -15.712], [-3.994, -7.975, -15.519], [-8.231, -10.345, -15.468], [-8.111, -5.412, -15.522], [-4.017, -2.923, -15.464], [-3.905, -5.481, -14.922], [-8.216, -7.877, -14.836], [-8.092, -2.98, -14.825], [-4.057, -0.353, -14.836], [-3.952, -10.49, -14.755], [-6.359, -11.161, -14.203], [-6.128, -6.496, -14.3], [-1.868, -4.324, -14.188], [-6.083, -1.544, -14.177], [-10.292, -9.07, -13.999], [-1.116, -0.911, -13.686], [-10.167, -6.642, -13.461], [-10.208, -11.482, -13.428], [-4.148, -7.735, -12.841], [-3.825, -2.678, -12.824], [-8.021, -5.27, -12.778], [-6.838, -7.953, -12.736], [-8.084, -10.243, -12.713], [-5.126, -5.03, -12.742], [-6.479, -3.179, -12.616], [-3.153, -0.171, -12.568], [-1.216, -3.089, -12.478], [-5.239, -9.952, -12.45], [-12.2, -11.879, -12.458], [-4.316, -6.122, -11.012], [-9.992, -6.175, -10.555], [-9.817, -10.463, -10.463], [-5.688, -2.207, -10.257], [-6.808, -6.218, -10.213], [-6.718, -10.421, -10.206], [-2.637, -2.162, -10.182], [-10.412, -8.336, -9.046], [-10.36, -12.535, -8.99], [-2.065, -0.032, -8.871], [-2.026, -4.235, -8.811], [-6.363, -8.329, -8.784], [-6.284, -4.145, -8.714], [-8.448, -8.353, -7.353], [-8.361, -4.077, -7.29], [-4.15, -8.337, -7.506], [-4.141, -4.269, -7.358], [-4.164, -0.028, -7.364], [0.069, 0.019, -7.458], [-8.36, -6.243, -5.892], [-8.347, -1.996, -5.869], [-4.164, -6.332, -5.891], [-4.166, -2.129, -5.905], [-8.365, -10.454, -5.894], [-4.159, -10.415, -5.961], [-6.262, -10.436, -4.428], [-6.262, -6.262, -4.428], [-10.436, -10.436, -4.428], [-2.087, -6.262, -4.428], [-2.087, -2.087, -4.428], [-6.262, -2.087, -4.428], [-6.262, -8.349, -2.952], [-6.262, -4.174, -2.952], [-10.436, -8.349, -2.952], [-2.087, -4.174, -2.952], [-6.262, -12.524, -2.952], [-10.436, -12.524, -2.952], [0.0, 0.0, -1.476], [-4.174, -8.349, -1.476], [-4.174, 0.0, -1.476], [-8.349, -8.349, -1.476], [-8.349, -4.174, -1.476], [-4.174, -4.174, -1.476], [-4.174, -10.436, 0.0], [-4.174, -6.262, 0.0], [-8.349, -10.436, 0.0], [-8.349, -6.262, 0.0], [-8.349, -2.087, 0.0], [-4.174, -2.087, 0.0], [-6.262, -2.087, 1.476], [-10.436, -10.436, 1.476], [-2.087, -2.087, 1.476], [-6.262, -10.436, 1.476], [-6.262, -6.262, 1.476], [-2.087, -6.262, 1.476], [-10.436, -12.524, 2.952], [-10.436, -8.349, 2.952], [-6.262, -12.524, 2.952], [-6.262, -8.349, 2.952], [-6.262, -4.174, 2.952], [-2.087, -4.174, 2.952], [-4.174, -4.174, 4.428], [-4.174, 0.0, 4.428], [-8.349, -4.174, 4.428], [0.0, 0.0, 4.428], [-4.174, -8.349, 4.428], [-8.349, -8.349, 4.428], [-4.094, -2.095, 5.905], [-8.316, -10.453, 5.95], [-8.474, -2.068, 5.892], [-4.214, -10.442, 5.924], [-4.092, -6.279, 5.878], [-8.37, -6.263, 5.918], [-2.089, -6.225, 7.474], [-2.103, -2.1, 7.578], [-6.197, -6.344, 7.258], [-6.294, -2.1, 7.143], [-10.462, -10.45, 7.354], [-6.24, -10.525, 7.507], [-6.305, -4.178, 8.577], [-6.287, -0.133, 8.742], [-6.264, -8.336, 8.873], [-10.299, -8.385, 8.89], [-1.97, -4.204, 9.055], [-6.47, -12.526, 9.154], [-4.327, -3.71, 10.06], [-8.311, -0.523, 10.196], [-4.106, -8.317, 10.225], [-8.816, -11.659, 10.483], [-7.88, -5.137, 10.362], [-8.256, -8.301, 10.615], [-4.141, -10.715, 11.502], [-3.989, -5.864, 11.503], [-8.367, -2.849, 11.592], [-3.261, -1.909, 11.901], [-1.981, -4.381, 11.947], [-6.165, -11.967, 12.078], [-6.096, -6.941, 12.116], [-6.11, -2.003, 12.11], [-10.383, -9.634, 12.148], [-10.351, -7.015, 12.712], [-6.136, -9.479, 12.75], [-6.115, -4.462, 12.785], [-10.426, -12.085, 12.868], [-8.237, -10.74, 13.315], [-8.274, -5.74, 13.323], [-8.411, -0.744, 13.34], [-4.061, -8.251, 13.411], [-4.081, -3.254, 13.54], [-8.238, -8.283, 13.92], [-4.05, -10.725, 14.043], [-4.065, -5.762, 14.027], [-4.092, -0.632, 13.996], [-8.196, -3.238, 14.065], [-1.969, -4.454, 14.74], [-6.099, -12.045, 14.819], [-6.137, -1.975, 14.813], [-6.166, -7.0, 14.851], [-10.355, -9.447, 14.882], [-6.136, -4.499, 15.391], [-1.964, -1.995, 15.325], [-10.351, -11.979, 15.407], [-6.122, -9.49, 15.368], [-10.331, -6.969, 15.348], [-4.05, -3.21, 16.144], [-8.247, -0.741, 16.136], [-8.226, -10.738, 16.076], [-4.056, -8.238, 16.166], [-8.236, -5.74, 16.119], [-4.056, -5.733, 16.828], [-8.229, -3.242, 16.813], [-4.068, -0.704, 16.8], [-4.064, -10.748, 16.849], [-8.234, -8.248, 16.802], [-6.157, -6.991, 17.473], [-1.97, -4.486, 17.443], [-6.145, -1.979, 17.467], [-6.152, -11.993, 17.466], [-10.316, -9.502, 17.508], [-6.14, -9.489, 18.183], [-10.326, -6.993, 18.162], [-6.149, -4.486, 18.148], [-1.969, -1.982, 18.12], [-10.323, -12.014, 18.187], [-4.061, -8.234, 18.939], [-8.239, -5.732, 18.911], [-4.054, -3.233, 18.891], [-8.249, -0.729, 18.916], [-8.233, -10.755, 18.893], [-4.066, -5.73, 19.439], [-8.224, -3.226, 19.43], [-4.06, -0.741, 19.467], [-4.059, -10.744, 19.468], [-8.24, -8.249, 19.497], [-1.973, -4.476, 20.216], [-6.14, -1.975, 20.241], [-6.144, -12.006, 20.251], [-10.321, -9.519, 20.348], [-6.159, -6.963, 20.252], [-10.333, -6.969, 20.929], [-6.154, -4.482, 20.917], [-1.955, -1.99, 20.896], [-10.38, -12.061, 20.997], [-6.161, -9.465, 20.988]]}}, {"contact_face": "(113)", "contact_strains_percent": [0.1, -2.8], "area_angstrom2": 69.7, "formula": "In32P38Si42Ti26", "electron_barrier_eV": 0.39, "hole_barrier_eV": 0.94, "interface_energy_J_per_m2": 1.13, "rough_electron_barriers_at_the_semiconductors_upper_and_lower_faces_from_the_field_in_its_middle_eV": [0.46, 0.33], "k_mesh": [4, 4, 1], "largest_force_eV_per_angstrom": 0.087, "relaxation_settled": true, "thickest_mixed_layer_angstrom": 1.5, "contact_atoms": 68, "contact_atoms_over_3.6_angstrom_from_the_semiconductors": 38, "structure_from_the_learned_potential": {"lattice_angstrom": [[-8.349, 0.0, 0.0], [-4.174, -8.349, 0.0], [-0.688, -0.47, 38.726]], "species": ["Ti", "Ti", "Ti", "Ti", "Si", "Si", "Si", "Si", "Si", "Si", "Si", "Si", "Ti", "Ti", "Ti", "Ti", "P", "Si", "P", "P", "Ti", "P", "P", "In", "In", "In", "In", "P", "P", "P", "P", "In", "In", "In", "In", "P", "P", "P", "P", "In", "In", "In", "In", "P", "P", "P", "P", "In", "In", "In", "In", "P", "P", "P", "P", "In", "In", "In", "In", "P", "P", "P", "P", "In", "In", "In", "In", "P", "P", "P", "P", "In", "In", "In", "In", "P", "P", "P", "P", "In", "In", "In", "In", "P", "Ti", "P", "P", "P", "Si", "P", "Ti", "Ti", "Ti", "Ti", "Si", "Si", "Si", "Si", "Si", "Si", "Si", "Si", "Ti", "Ti", "Ti", "Ti", "Si", "Si", "Si", "Si", "Si", "Si", "Si", "Si", "Ti", "Ti", "Ti", "Ti", "Si", "Si", "Si", "Si", "Si", "Si", "Si", "Si", "Ti", "Ti", "Ti", "Ti", "Si", "Si", "Si", "Si", "Si", "Si", "Si", "Si"], "cartesian_positions_angstrom": [[-3.669, -0.967, -16.139], [-9.945, -5.131, -16.067], [-12.031, -7.379, -15.493], [-5.757, -3.163, -15.41], [-7.859, -6.733, -15.335], [-1.533, -2.587, -15.284], [-5.84, -0.537, -14.87], [-3.813, -4.774, -14.742], [-1.677, -0.121, -14.732], [-7.875, -4.264, -14.545], [-9.927, -6.571, -13.984], [-3.602, -2.356, -13.972], [-8.021, -1.546, -13.714], [-5.92, -5.987, -13.682], [-8.008, -8.218, -13.224], [-10.066, -4.045, -13.118], [-5.639, -1.825, -12.888], [-3.688, -7.057, -12.681], [-1.449, -0.047, -12.474], [-4.177, -4.768, -12.385], [-6.884, -3.917, -12.124], [-8.446, -6.014, -12.117], [-8.831, -2.576, -11.628], [-10.497, -6.408, -10.44], [-6.26, -6.324, -10.415], [-5.282, -2.016, -10.23], [-2.476, -2.132, -10.139], [-6.292, -4.11, -9.02], [-6.186, -0.051, -8.861], [-6.225, -8.302, -8.804], [-10.504, -4.341, -8.845], [0.057, -0.02, -7.383], [-4.148, 0.064, -7.312], [-8.372, -4.157, -7.463], [-4.23, -4.234, -7.389], [-4.181, -6.293, -5.894], [-8.337, -6.197, -5.893], [-8.348, -2.108, -5.927], [-4.177, -2.103, -5.933], [-6.262, -2.087, -4.428], [-2.087, -2.087, -4.428], [-6.262, -6.262, -4.428], [-10.436, -6.262, -4.428], [-10.436, -8.349, -2.952], [-6.262, -8.349, -2.952], [-6.262, -4.174, -2.952], [-2.087, -4.174, -2.952], [-4.174, -4.174, -1.476], [-8.349, -4.174, -1.476], [0.0, 0.0, -1.476], [-4.174, 0.0, -1.476], [-4.174, -2.087, 0.0], [-8.349, -2.087, 0.0], [-4.174, -6.262, 0.0], [-8.349, -6.262, 0.0], [-10.436, -6.262, 1.476], [-6.262, -6.262, 1.476], [-6.262, -2.087, 1.476], [-2.087, -2.087, 1.476], [-2.087, -4.174, 2.952], [-6.262, -4.174, 2.952], [-10.436, -8.349, 2.952], [-6.262, -8.349, 2.952], [-4.174, 0.0, 4.428], [0.0, 0.0, 4.428], [-4.174, -4.174, 4.428], [-8.349, -4.174, 4.428], [-8.296, -6.262, 5.919], [-4.22, -6.283, 5.852], [-4.177, -2.068, 5.929], [-8.334, -2.081, 5.939], [-2.083, -2.081, 7.417], [-6.253, -2.105, 7.453], [-10.47, -6.297, 7.246], [-6.21, -6.239, 7.446], [-2.334, -4.242, 8.726], [-6.162, -4.173, 8.962], [-10.428, -8.29, 8.864], [-1.989, -0.008, 9.023], [-8.489, -4.656, 9.938], [-8.413, -7.576, 10.214], [-3.938, -7.248, 10.329], [-4.143, -4.321, 10.704], [-8.944, -2.524, 11.251], [-1.992, -0.609, 11.473], [-4.144, -1.285, 12.373], [-10.113, -5.514, 12.64], [-6.45, -5.02, 12.822], [-7.404, -2.852, 12.819], [-4.126, -7.89, 12.963], [-8.165, -7.069, 13.162], [-2.018, -3.0, 13.234], [-4.031, -5.261, 13.733], [-6.146, -0.905, 13.798], [-1.974, -0.314, 13.963], [-8.502, -4.642, 14.133], [-4.163, -2.609, 14.538], [-10.289, -6.758, 14.649], [-6.257, -6.271, 14.877], [-8.29, -1.983, 14.888], [-4.136, -0.107, 15.366], [-10.494, -4.257, 15.454], [-6.26, -3.64, 15.497], [-4.134, -7.754, 15.523], [-2.096, -1.68, 16.14], [-8.348, -5.873, 16.257], [-4.226, -5.191, 16.338], [-6.259, -1.006, 16.349], [-6.249, -7.469, 17.009], [-8.35, -3.278, 16.973], [-4.234, -2.706, 17.096], [-10.477, -6.86, 17.169], [-6.308, -4.944, 17.722], [-8.386, -0.775, 17.701], [-4.228, -0.094, 17.92], [-10.499, -4.265, 17.951], [-4.233, -6.515, 18.522], [-6.327, -2.345, 18.519], [-2.162, -1.669, 18.702], [-8.427, -5.833, 18.754], [-4.27, -3.916, 19.3], [-10.518, -8.101, 19.293], [-6.358, -7.521, 19.47], [-8.44, -3.358, 19.5], [-4.283, -1.446, 20.056], [-10.544, -5.618, 20.1], [-6.382, -4.933, 20.283], [-8.463, -0.763, 20.253], [-2.208, -3.023, 20.87], [-8.467, -7.19, 20.862], [-4.322, -6.503, 21.077], [-6.404, -2.338, 21.087], [-2.237, -0.418, 21.564], [-8.478, -4.582, 21.698], [-4.365, -4.01, 21.809], [-10.621, -8.15, 21.753], [-6.44, -6.289, 22.448], [-8.52, -2.11, 22.43]]}, "structure_relaxed_in_r2scan": {"lattice_angstrom": [[-8.349, 0.0, 0.0], [-4.174, -8.349, 0.0], [-0.673, -0.459, 38.72]], "species": ["Ti", "Ti", "Ti", "Ti", "Si", "Si", "Si", "Si", "Si", "Si", "Si", "Si", "Ti", "Ti", "Ti", "Ti", "P", "Si", "P", "P", "Ti", "P", "P", "In", "In", "In", "In", "P", "P", "P", "P", "In", "In", "In", "In", "P", "P", "P", "P", "In", "In", "In", "In", "P", "P", "P", "P", "In", "In", "In", "In", "P", "P", "P", "P", "In", "In", "In", "In", "P", "P", "P", "P", "In", "In", "In", "In", "P", "P", "P", "P", "In", "In", "In", "In", "P", "P", "P", "P", "In", "In", "In", "In", "P", "Ti", "P", "P", "P", "Si", "P", "Ti", "Ti", "Ti", "Ti", "Si", "Si", "Si", "Si", "Si", "Si", "Si", "Si", "Ti", "Ti", "Ti", "Ti", "Si", "Si", "Si", "Si", "Si", "Si", "Si", "Si", "Ti", "Ti", "Ti", "Ti", "Si", "Si", "Si", "Si", "Si", "Si", "Si", "Si", "Ti", "Ti", "Ti", "Ti", "Si", "Si", "Si", "Si", "Si", "Si", "Si", "Si"], "cartesian_positions_angstrom": [[-3.687, -0.952, -16.103], [-9.939, -5.095, -16.04], [-12.047, -7.354, -15.47], [-5.765, -3.137, -15.365], [-7.891, -6.724, -15.324], [-1.575, -2.552, -15.266], [-5.882, -0.518, -14.818], [-3.803, -4.759, -14.706], [-1.689, -0.112, -14.699], [-7.882, -4.228, -14.528], [-9.952, -6.517, -13.96], [-3.623, -2.36, -13.929], [-8.079, -1.547, -13.674], [-5.881, -5.996, -13.576], [-8.073, -8.191, -13.238], [-10.045, -3.979, -13.118], [-5.671, -1.839, -12.866], [-3.629, -7.286, -12.798], [-1.589, -0.111, -12.448], [-4.007, -4.864, -12.36], [-6.954, -3.861, -12.098], [-8.406, -5.965, -12.192], [-8.85, -2.542, -11.553], [-10.485, -6.409, -10.507], [-6.189, -6.321, -10.456], [-5.33, -2.009, -10.185], [-2.539, -2.124, -10.102], [-6.278, -4.144, -9.026], [-6.212, -0.018, -8.86], [-6.229, -8.278, -8.805], [-10.479, -4.356, -8.858], [0.046, -0.018, -7.382], [-4.156, 0.083, -7.327], [-8.365, -4.166, -7.47], [-4.204, -4.254, -7.398], [-4.18, -6.294, -5.883], [-8.338, -6.194, -5.883], [-8.348, -2.111, -5.928], [-4.175, -2.103, -5.947], [-6.262, -2.087, -4.428], [-2.087, -2.087, -4.428], [-6.262, -6.262, -4.428], [-10.436, -6.262, -4.428], [-10.436, -8.349, -2.952], [-6.262, -8.349, -2.952], [-6.262, -4.174, -2.952], [-2.087, -4.174, -2.952], [-4.174, -4.174, -1.476], [-8.349, -4.174, -1.476], [0.0, 0.0, -1.476], [-4.174, 0.0, -1.476], [-4.174, -2.087, 0.0], [-8.349, -2.087, 0.0], [-4.174, -6.262, 0.0], [-8.349, -6.262, 0.0], [-10.436, -6.262, 1.476], [-6.262, -6.262, 1.476], [-6.262, -2.087, 1.476], [-2.087, -2.087, 1.476], [-2.087, -4.174, 2.952], [-6.262, -4.174, 2.952], [-10.436, -8.349, 2.952], [-6.262, -8.349, 2.952], [-4.174, 0.0, 4.428], [0.0, 0.0, 4.428], [-4.174, -4.174, 4.428], [-8.349, -4.174, 4.428], [-8.301, -6.263, 5.919], [-4.225, -6.284, 5.85], [-4.186, -2.073, 5.922], [-8.34, -2.086, 5.929], [-2.087, -2.105, 7.41], [-6.265, -2.122, 7.448], [-10.474, -6.324, 7.252], [-6.213, -6.257, 7.448], [-2.337, -4.266, 8.728], [-6.129, -4.183, 8.96], [-10.455, -8.311, 8.88], [-2.006, -0.042, 8.995], [-8.456, -4.653, 9.888], [-8.432, -7.582, 10.207], [-3.963, -7.198, 10.293], [-4.107, -4.271, 10.736], [-8.964, -2.522, 11.199], [-1.97, -0.544, 11.487], [-4.105, -1.264, 12.392], [-10.145, -5.583, 12.631], [-6.475, -4.999, 12.788], [-7.447, -2.804, 12.791], [-4.064, -7.92, 13.0], [-8.159, -7.064, 13.185], [-2.011, -2.974, 13.236], [-4.037, -5.226, 13.721], [-6.124, -0.904, 13.791], [-1.937, -0.28, 13.975], [-8.488, -4.635, 14.113], [-4.14, -2.639, 14.548], [-10.285, -6.779, 14.637], [-6.245, -6.246, 14.882], [-8.271, -1.978, 14.883], [-4.106, -0.118, 15.384], [-10.478, -4.248, 15.463], [-6.257, -3.648, 15.5], [-4.14, -7.754, 15.53], [-2.094, -1.688, 16.137], [-8.358, -5.878, 16.24], [-4.206, -5.183, 16.344], [-6.245, -1.0, 16.354], [-6.244, -7.473, 17.015], [-8.355, -3.287, 16.96], [-4.226, -2.69, 17.116], [-10.481, -6.848, 17.178], [-6.298, -4.929, 17.733], [-8.382, -0.756, 17.728], [-4.23, -0.085, 17.929], [-10.496, -4.253, 17.964], [-4.234, -6.509, 18.538], [-6.33, -2.343, 18.525], [-2.164, -1.654, 18.716], [-8.43, -5.829, 18.754], [-4.26, -3.915, 19.322], [-10.513, -8.1, 19.305], [-6.367, -7.488, 19.483], [-8.451, -3.328, 19.504], [-4.276, -1.424, 20.076], [-10.544, -5.597, 20.118], [-6.38, -4.911, 20.291], [-8.465, -0.733, 20.27], [-2.214, -3.006, 20.886], [-8.465, -7.168, 20.883], [-4.329, -6.485, 21.091], [-6.412, -2.325, 21.106], [-2.24, -0.389, 21.589], [-8.47, -4.558, 21.703], [-4.367, -3.987, 21.84], [-10.632, -8.116, 21.774], [-6.452, -6.245, 22.498], [-8.527, -2.076, 22.455]]}}, {"contact_face": "(100)", "contact_strains_percent": [1.4, -2.0], "area_angstrom2": 69.7, "formula": "In32P37Si43Ti24", "electron_barrier_eV": 0.18, "hole_barrier_eV": 1.16, "interface_energy_J_per_m2": 1.26, "rough_electron_barriers_at_the_semiconductors_upper_and_lower_faces_from_the_field_in_its_middle_eV": [-0.05, 0.41], "k_mesh": [4, 4, 1], "largest_force_eV_per_angstrom": 0.115, "relaxation_settled": true, "thickest_mixed_layer_angstrom": 0.0, "contact_atoms": 67, "contact_atoms_over_3.6_angstrom_from_the_semiconductors": 45, "structure_from_the_learned_potential": {"lattice_angstrom": [[8.349, 0.0, 0.0], [0.0, 8.349, 0.0], [-2.103, 2.001, 39.171]], "species": ["Si", "Ti", "Si", "Ti", "Si", "Si", "Si", "Si", "Si", "Ti", "Ti", "Si", "Si", "Ti", "Ti", "P", "P", "P", "P", "P", "In", "In", "In", "In", "P", "P", "P", "P", "In", "In", "In", "In", "P", "P", "P", "P", "In", "In", "In", "In", "P", "P", "P", "P", "In", "In", "In", "In", "P", "P", "P", "P", "In", "In", "In", "In", "P", "P", "P", "P", "In", "In", "In", "In", "P", "P", "P", "P", "In", "In", "In", "In", "P", "P", "P", "P", "In", "In", "In", "In", "P", "P", "P", "P", "Si", "Si", "Ti", "Ti", "Ti", "Ti", "Si", "Si", "Si", "Si", "Si", "Si", "Si", "Si", "Ti", "Ti", "Ti", "Ti", "Si", "Si", "Si", "Si", "Si", "Si", "Ti", "Ti", "Si", "Si", "Ti", "Ti", "Si", "Si", "Si", "Si", "Si", "Si", "Ti", "Ti", "Si", "Si", "Ti", "Ti", "Si", "Si", "Si", "Si", "Si", "Si", "Ti", "Ti", "Si", "Si"], "cartesian_positions_angstrom": [[7.48, 2.107, -15.459], [2.013, 2.203, -15.453], [0.777, 6.394, -15.411], [6.378, 6.317, -15.397], [4.83, 2.154, -15.356], [3.56, 6.375, -15.311], [1.664, 4.386, -14.295], [5.55, 0.029, -14.28], [2.743, 0.148, -14.242], [8.308, 0.063, -14.116], [4.268, 4.272, -14.095], [6.947, 4.366, -13.935], [0.33, 2.669, -13.451], [6.074, 2.103, -13.033], [2.161, 6.423, -13.004], [7.888, 6.249, -12.786], [4.187, 0.07, -12.458], [4.112, 3.096, -11.785], [4.117, 5.3, -11.789], [8.207, 1.3, -11.766], [6.256, 6.327, -10.683], [2.086, 2.06, -10.412], [1.863, 6.118, -10.272], [6.197, 2.219, -10.122], [6.217, 8.311, -8.955], [2.138, 8.31, -8.904], [6.356, 4.373, -8.85], [2.02, 4.076, -8.778], [4.202, 4.192, -7.424], [4.184, 8.33, -7.374], [-0.01, 4.174, -7.272], [-0.004, 8.351, -7.466], [4.174, 6.249, -5.908], [4.187, 2.096, -5.933], [0.003, 6.309, -5.903], [-0.011, 2.041, -5.904], [6.262, 2.087, -4.428], [6.262, 6.262, -4.428], [2.087, 2.087, -4.428], [2.087, 6.262, -4.428], [6.262, 4.174, -2.952], [6.262, 0.0, -2.952], [2.087, 4.174, -2.952], [2.087, 0.0, -2.952], [0.0, 8.349, -1.476], [0.0, 4.174, -1.476], [4.174, 8.349, -1.476], [4.174, 4.174, -1.476], [0.0, 2.087, 0.0], [0.0, 6.262, 0.0], [4.174, 2.087, 0.0], [4.174, 6.262, 0.0], [2.087, 6.262, 1.476], [2.087, 2.087, 1.476], [6.262, 6.262, 1.476], [6.262, 2.087, 1.476], [2.087, 0.0, 2.952], [2.087, 4.174, 2.952], [6.262, 0.0, 2.952], [6.262, 4.174, 2.952], [4.174, 4.174, 4.428], [4.174, 8.349, 4.428], [0.0, 4.174, 4.428], [0.0, 0.0, 4.428], [4.162, 6.268, 5.92], [4.186, 2.079, 5.92], [0.012, 6.254, 5.92], [-0.012, 2.094, 5.92], [6.261, 2.088, 7.403], [6.261, 6.263, 7.354], [2.086, 2.088, 7.354], [2.086, 6.263, 7.403], [6.324, 8.323, 8.874], [6.2, 4.201, 8.874], [2.149, 4.148, 8.874], [2.026, 0.027, 8.874], [4.174, 8.346, 10.205], [8.349, 4.172, 10.205], [4.175, 4.173, 10.468], [8.349, 8.347, 10.468], [4.286, 1.931, 11.882], [0.111, 6.106, 11.883], [8.233, 2.239, 11.884], [4.06, 6.414, 11.884], [6.259, 2.086, 13.024], [2.086, 6.261, 13.025], [6.261, 6.266, 13.089], [2.086, 2.092, 13.087], [4.179, 8.351, 14.093], [0.004, 4.178, 14.093], [5.6, 4.192, 14.254], [1.425, 0.018, 14.253], [6.927, 8.336, 14.26], [2.752, 4.162, 14.26], [4.88, 6.3, 15.374], [0.706, 2.127, 15.374], [3.47, 2.053, 15.373], [7.645, 6.229, 15.375], [2.086, 6.265, 15.508], [6.26, 2.09, 15.507], [4.175, 4.176, 16.576], [8.353, 0.003, 16.576], [2.842, 0.018, 16.592], [7.013, 4.194, 16.592], [5.509, -0.014, 16.593], [1.329, 4.163, 16.594], [3.435, 6.259, 17.811], [7.608, 2.086, 17.81], [2.087, 2.09, 17.776], [6.262, 6.264, 17.782], [0.737, 6.272, 17.815], [4.91, 2.092, 17.81], [8.341, 4.184, 19.009], [4.183, -0.004, 19.011], [7.002, -0.006, 18.989], [2.813, 4.169, 18.989], [1.361, 0.012, 18.992], [5.521, 4.184, 18.989], [7.614, 6.281, 20.202], [3.425, 2.087, 20.187], [6.256, 2.086, 20.179], [2.095, 6.267, 20.189], [4.911, 6.249, 20.197], [0.737, 2.09, 20.182], [4.14, 4.178, 21.393], [8.376, 0.008, 21.396], [2.839, -0.001, 21.393], [6.976, 4.196, 21.368], [5.541, -0.029, 21.371], [1.323, 4.182, 21.381], [3.448, 6.269, 22.614], [7.591, 2.105, 22.537], [2.067, 2.088, 22.554], [6.272, 6.269, 22.633], [0.792, 6.278, 22.579], [4.915, 2.051, 22.535]]}, "structure_relaxed_in_r2scan": {"lattice_angstrom": [[8.349, 0.0, 0.0], [0.0, 8.349, 0.0], [-2.086, 2.0, 39.228]], "species": ["Si", "Ti", "Si", "Ti", "Si", "Si", "Si", "Si", "Si", "Ti", "Ti", "Si", "Si", "Ti", "Ti", "P", "P", "P", "P", "P", "In", "In", "In", "In", "P", "P", "P", "P", "In", "In", "In", "In", "P", "P", "P", "P", "In", "In", "In", "In", "P", "P", "P", "P", "In", "In", "In", "In", "P", "P", "P", "P", "In", "In", "In", "In", "P", "P", "P", "P", "In", "In", "In", "In", "P", "P", "P", "P", "In", "In", "In", "In", "P", "P", "P", "P", "In", "In", "In", "In", "P", "P", "P", "P", "Si", "Si", "Ti", "Ti", "Ti", "Ti", "Si", "Si", "Si", "Si", "Si", "Si", "Si", "Si", "Ti", "Ti", "Ti", "Ti", "Si", "Si", "Si", "Si", "Si", "Si", "Ti", "Ti", "Si", "Si", "Ti", "Ti", "Si", "Si", "Si", "Si", "Si", "Si", "Ti", "Ti", "Si", "Si", "Ti", "Ti", "Si", "Si", "Si", "Si", "Si", "Si", "Ti", "Ti", "Si", "Si"], "cartesian_positions_angstrom": [[7.476, 2.125, -15.47], [1.988, 2.204, -15.439], [0.782, 6.389, -15.403], [6.393, 6.31, -15.365], [4.821, 2.174, -15.361], [3.59, 6.381, -15.293], [1.661, 4.387, -14.298], [5.524, 0.037, -14.278], [2.736, 0.146, -14.22], [8.302, 0.087, -14.126], [4.27, 4.282, -14.069], [6.949, 4.326, -13.958], [0.335, 2.64, -13.44], [6.075, 2.105, -13.039], [2.129, 6.413, -12.99], [7.832, 6.273, -12.862], [4.18, 0.062, -12.435], [4.156, 3.1, -11.748], [4.078, 5.297, -11.771], [8.218, 1.282, -11.731], [6.231, 6.331, -10.765], [2.107, 2.059, -10.441], [1.844, 6.141, -10.271], [6.221, 2.192, -10.112], [6.217, 8.276, -8.945], [2.134, 8.33, -8.886], [6.352, 4.377, -8.878], [2.02, 4.077, -8.791], [4.202, 4.187, -7.442], [4.181, 8.327, -7.372], [-0.012, 4.173, -7.293], [-0.001, 8.352, -7.462], [4.172, 6.241, -5.901], [4.192, 2.098, -5.92], [0.003, 6.304, -5.895], [-0.015, 2.047, -5.896], [6.262, 2.087, -4.428], [6.262, 6.262, -4.428], [2.087, 2.087, -4.428], [2.087, 6.262, -4.428], [6.262, 4.174, -2.952], [6.262, 0.0, -2.952], [2.087, 4.174, -2.952], [2.087, 0.0, -2.952], [0.0, 8.349, -1.476], [0.0, 4.174, -1.476], [4.174, 8.349, -1.476], [4.174, 4.174, -1.476], [0.0, 2.087, 0.0], [0.0, 6.262, 0.0], [4.174, 2.087, 0.0], [4.174, 6.262, 0.0], [2.087, 6.262, 1.476], [2.087, 2.087, 1.476], [6.262, 6.262, 1.476], [6.262, 2.087, 1.476], [2.087, 0.0, 2.952], [2.087, 4.174, 2.952], [6.262, 0.0, 2.952], [6.262, 4.174, 2.952], [4.174, 4.174, 4.428], [4.174, 8.349, 4.428], [0.0, 4.174, 4.428], [0.0, 0.0, 4.428], [4.161, 6.268, 5.903], [4.185, 2.081, 5.903], [0.01, 6.255, 5.902], [-0.013, 2.093, 5.903], [6.26, 2.087, 7.396], [6.26, 6.26, 7.348], [2.086, 2.086, 7.347], [2.085, 6.26, 7.396], [6.313, 8.326, 8.847], [6.205, 4.196, 8.848], [2.136, 4.151, 8.847], [2.032, 0.02, 8.848], [4.173, 8.346, 10.212], [8.346, 4.17, 10.212], [4.17, 4.173, 10.433], [8.346, 8.348, 10.433], [4.291, 1.97, 11.855], [0.121, 6.143, 11.856], [8.218, 2.198, 11.857], [4.048, 6.374, 11.857], [6.25, 2.092, 13.031], [2.084, 6.265, 13.031], [6.259, 6.269, 13.051], [2.08, 2.093, 13.055], [4.179, 8.354, 14.137], [0.008, 4.186, 14.14], [5.707, 4.197, 14.269], [1.524, 0.02, 14.27], [6.832, 8.334, 14.277], [2.653, 4.16, 14.271], [4.86, 6.295, 15.368], [0.684, 2.123, 15.368], [3.489, 2.061, 15.365], [7.667, 6.238, 15.368], [2.087, 6.265, 15.514], [6.259, 2.091, 15.512], [4.172, 4.178, 16.583], [8.354, 0.005, 16.588], [2.848, 0.021, 16.613], [7.015, 4.199, 16.613], [5.509, -0.017, 16.614], [1.328, 4.162, 16.615], [3.454, 6.259, 17.832], [7.628, 2.09, 17.824], [2.084, 2.09, 17.799], [6.262, 6.265, 17.806], [0.725, 6.27, 17.832], [4.891, 2.088, 17.82], [8.341, 4.184, 19.031], [4.185, -0.002, 19.036], [6.988, 0.001, 19.008], [2.786, 4.17, 19.018], [1.384, 0.011, 19.02], [5.546, 4.181, 19.01], [7.647, 6.29, 20.22], [3.445, 2.092, 20.212], [6.252, 2.088, 20.226], [2.102, 6.269, 20.223], [4.888, 6.239, 20.22], [0.714, 2.085, 20.209], [4.132, 4.175, 21.437], [8.373, 0.006, 21.449], [2.812, -0.001, 21.443], [6.95, 4.197, 21.398], [5.583, -0.029, 21.405], [1.345, 4.188, 21.424], [3.459, 6.279, 22.646], [7.617, 2.111, 22.582], [2.071, 2.094, 22.615], [6.271, 6.27, 22.683], [0.772, 6.276, 22.622], [4.903, 2.046, 22.594]]}}, {"contact_face": "(010)", "contact_strains_percent": [4.8, -2.0], "area_angstrom2": 104.6, "formula": "In48P56Si58Ti35", "electron_barrier_eV": 0.33, "hole_barrier_eV": 1.01, "interface_energy_J_per_m2": 0.95, "rough_electron_barriers_at_the_semiconductors_upper_and_lower_faces_from_the_field_in_its_middle_eV": [0.63, 0.02], "k_mesh": [4, 2, 1], "largest_force_eV_per_angstrom": 0.087, "relaxation_settled": true, "thickest_mixed_layer_angstrom": 1.3, "contact_atoms": 93, "contact_atoms_over_3.6_angstrom_from_the_semiconductors": 55, "structure_from_the_learned_potential": {"lattice_angstrom": [[-8.349, 0.0, 0.0], [-4.174, -12.523, 0.0], [-3.556, -3.326, 38.074]], "species": ["Si", "Si", "Si", "Si", "Si", "Ti", "Ti", "Ti", "Ti", "Ti", "Si", "Si", "Si", "Si", "Si", "Si", "Si", "Si", "Si", "Ti", "Ti", "Ti", "Ti", "Ti", "P", "P", "P", "P", "P", "P", "P", "P", "Si", "In", "In", "In", "In", "In", "In", "P", "P", "P", "P", "P", "P", "In", "In", "In", "In", "In", "In", "P", "P", "P", "P", "P", "P", "In", "In", "In", "In", "In", "In", "P", "P", "P", "P", "P", "P", "In", "In", "In", "In", "In", "In", "P", "P", "P", "P", "P", "P", "In", "In", "In", "In", "In", "In", "P", "P", "P", "P", "P", "P", "In", "In", "In", "In", "In", "In", "P", "P", "P", "P", "P", "P", "In", "In", "In", "In", "In", "In", "P", "P", "P", "P", "P", "P", "In", "In", "In", "In", "In", "In", "P", "P", "P", "P", "P", "P", "Ti", "Ti", "Ti", "Si", "Ti", "Si", "Ti", "Si", "Si", "Si", "Si", "Si", "Si", "Ti", "Ti", "Ti", "Ti", "Ti", "Si", "Si", "Si", "Si", "Si", "Si", "Si", "Si", "Si", "Si", "Ti", "Ti", "Ti", "Ti", "Ti", "Si", "Si", "Si", "Si", "Si", "Si", "Si", "Si", "Si", "Si", "Ti", "Ti", "Ti", "Ti", "Ti", "Si", "Si", "Si", "Si", "Si", "Si", "Si", "Si", "Si", "Si", "Ti", "Ti", "Ti", "Ti", "Ti", "Si", "Si", "Si", "Si", "Si"], "cartesian_positions_angstrom": [[-6.202, -8.16, -15.967], [-10.357, -10.626, -15.946], [-6.223, -3.121, -15.904], [-2.032, -0.657, -15.929], [-2.075, -5.702, -15.894], [-8.285, -4.482, -15.286], [-4.142, -11.827, -15.319], [-8.276, -9.385, -15.137], [-4.116, -1.892, -15.066], [-4.149, -6.938, -15.083], [-6.224, -0.616, -14.564], [-2.085, -3.24, -14.481], [-6.198, -10.67, -14.498], [-6.195, -5.604, -14.443], [-10.378, -8.168, -14.448], [-8.279, -6.851, -14.136], [-8.31, -11.882, -14.138], [-4.108, -9.477, -14.118], [-4.148, -4.404, -13.751], [-6.286, -3.055, -13.266], [-6.199, -8.172, -13.282], [-2.069, -0.629, -13.259], [-2.045, -5.766, -13.154], [-10.326, -10.632, -13.109], [-8.764, -3.79, -12.959], [-7.837, -0.102, -12.99], [-8.299, -9.209, -12.384], [-4.159, -6.998, -12.315], [-4.205, -1.875, -12.147], [-8.288, -12.152, -11.883], [-8.376, -7.038, -11.842], [-4.15, -9.278, -11.848], [-8.379, -1.923, -11.754], [-6.387, -10.372, -10.642], [-6.151, -6.374, -10.484], [-2.18, -6.299, -10.334], [-10.446, -10.423, -10.322], [-6.232, -2.075, -10.23], [-2.219, -2.026, -10.244], [-6.204, -4.281, -8.965], [-6.265, -12.387, -8.902], [-6.272, -8.397, -8.905], [-2.098, -4.166, -8.882], [-6.264, 0.01, -8.802], [-10.441, -8.343, -8.807], [-8.328, -8.319, -7.38], [-8.318, -4.19, -7.429], [-4.209, -8.382, -7.384], [-4.169, -4.202, -7.362], [-4.146, 0.046, -7.366], [-0.038, -0.011, -7.37], [-8.342, -6.24, -5.918], [-8.346, -2.115, -5.936], [-4.179, -6.287, -5.913], [-4.172, -2.083, -5.936], [-8.347, -10.405, -5.901], [-4.178, -10.453, -5.902], [-6.262, -10.436, -4.428], [-6.262, -6.262, -4.428], [-10.436, -10.436, -4.428], [-2.087, -6.262, -4.428], [-2.087, -2.087, -4.428], [-6.262, -2.087, -4.428], [-6.262, -8.349, -2.952], [-6.262, -4.174, -2.952], [-10.436, -8.349, -2.952], [-2.087, -4.174, -2.952], [-6.262, -12.524, -2.952], [-10.436, -12.524, -2.952], [0.0, 0.0, -1.476], [-4.174, -8.349, -1.476], [-4.174, 0.0, -1.476], [-8.349, -8.349, -1.476], [-8.349, -4.174, -1.476], [-4.174, -4.174, -1.476], [-4.174, -10.436, 0.0], [-4.174, -6.262, 0.0], [-8.349, -10.436, 0.0], [-8.349, -6.262, 0.0], [-8.349, -2.087, 0.0], [-4.174, -2.087, 0.0], [-6.262, -2.087, 1.476], [-10.436, -10.436, 1.476], [-2.087, -2.087, 1.476], [-6.262, -10.436, 1.476], [-6.262, -6.262, 1.476], [-2.087, -6.262, 1.476], [-10.436, -12.524, 2.952], [-10.436, -8.349, 2.952], [-6.262, -12.524, 2.952], [-6.262, -8.349, 2.952], [-6.262, -4.174, 2.952], [-2.087, -4.174, 2.952], [-4.174, -4.174, 4.428], [-4.174, 0.0, 4.428], [-8.349, -4.174, 4.428], [0.0, 0.0, 4.428], [-4.174, -8.349, 4.428], [-8.349, -8.349, 4.428], [-4.132, -2.088, 5.898], [-8.343, -10.444, 5.918], [-8.337, -2.08, 5.919], [-4.149, -10.445, 5.959], [-4.205, -6.265, 5.881], [-8.395, -6.253, 5.879], [-2.134, -6.242, 7.358], [-2.064, -2.098, 7.412], [-6.3, -6.249, 7.321], [-6.221, -2.134, 7.352], [-10.391, -10.389, 7.456], [-6.269, -10.448, 7.412], [-6.444, -8.318, 8.817], [-6.409, -4.195, 8.835], [-2.241, -4.168, 8.874], [-6.008, -0.064, 8.853], [-10.433, -8.276, 8.916], [-2.001, -0.015, 8.957], [-4.34, -8.118, 10.173], [-8.106, -0.003, 10.196], [-8.531, -4.832, 10.248], [-4.383, -4.248, 10.368], [-8.357, -7.654, 10.438], [-4.044, -0.259, 10.538], [-3.667, -10.271, 11.377], [-4.304, -2.249, 12.083], [-8.205, -10.874, 12.328], [-3.118, -7.184, 12.388], [-7.037, -4.545, 12.444], [-8.381, -1.21, 12.485], [-5.498, -6.549, 12.638], [-9.882, -9.035, 12.645], [-5.646, -11.353, 12.682], [-3.148, -4.873, 12.699], [-9.228, -3.512, 13.098], [-7.712, -7.748, 13.281], [-6.344, -2.389, 13.402], [-3.541, -10.259, 13.624], [-5.623, -8.957, 13.919], [-9.784, -11.495, 13.951], [-9.736, -6.493, 13.994], [-1.817, -0.989, 13.967], [-5.151, -4.572, 14.097], [-3.49, -2.748, 14.556], [-7.688, -10.144, 14.692], [-7.63, -5.308, 14.713], [-3.51, -7.841, 14.761], [-7.72, -0.152, 14.713], [-9.774, -9.02, 15.388], [-5.601, -6.616, 15.404], [-5.612, -11.385, 15.384], [-1.458, -4.051, 15.513], [-5.504, -1.354, 15.501], [-3.452, -0.167, 15.914], [-7.707, -2.718, 15.719], [-3.533, -5.271, 16.005], [-7.722, -7.764, 16.0], [-3.496, -10.228, 16.129], [-1.392, -1.456, 16.637], [-5.622, -3.968, 16.62], [-9.788, -6.472, 16.707], [-5.608, -8.975, 16.734], [-9.734, -11.501, 16.684], [-3.502, -2.716, 17.336], [-7.685, -5.22, 17.434], [-3.509, -7.732, 17.49], [-7.682, -10.231, 17.446], [-7.679, -0.212, 17.433], [-5.586, -1.48, 18.02], [-1.426, -3.969, 18.066], [-5.606, -6.474, 18.095], [-9.766, -8.98, 18.103], [-5.593, -11.484, 18.069], [-7.675, -2.722, 18.681], [-3.511, -5.224, 18.743], [-7.685, -7.722, 18.78], [-3.51, -10.235, 18.769], [-3.501, -0.222, 18.705], [-5.6, -3.988, 19.448], [-9.772, -6.46, 19.49], [-5.601, -8.984, 19.491], [-9.756, -11.488, 19.45], [-1.412, -1.463, 19.425], [-3.51, -2.722, 20.036], [-7.685, -5.232, 20.141], [-3.508, -7.721, 20.096], [-7.68, -10.223, 20.146], [-7.673, -0.216, 20.101], [-1.443, -3.955, 20.836], [-5.59, -6.492, 20.881], [-9.761, -8.971, 20.851], [-5.591, -11.491, 20.826], [-5.592, -1.468, 20.808], [-3.514, -5.221, 21.525], [-7.686, -7.733, 21.595], [-3.504, -10.238, 21.419], [-3.503, -0.212, 21.4], [-7.681, -2.715, 21.383]]}, "structure_relaxed_in_r2scan": {"lattice_angstrom": [[-8.349, 0.0, 0.0], [-4.174, -12.523, 0.0], [-3.519, -3.33, 38.08]], "species": ["Si", "Si", "Si", "Si", "Si", "Ti", "Ti", "Ti", "Ti", "Ti", "Si", "Si", "Si", "Si", "Si", "Si", "Si", "Si", "Si", "Ti", "Ti", "Ti", "Ti", "Ti", "P", "P", "P", "P", "P", "P", "P", "P", "Si", "In", "In", "In", "In", "In", "In", "P", "P", "P", "P", "P", "P", "In", "In", "In", "In", "In", "In", "P", "P", "P", "P", "P", "P", "In", "In", "In", "In", "In", "In", "P", "P", "P", "P", "P", "P", "In", "In", "In", "In", "In", "In", "P", "P", "P", "P", "P", "P", "In", "In", "In", "In", "In", "In", "P", "P", "P", "P", "P", "P", "In", "In", "In", "In", "In", "In", "P", "P", "P", "P", "P", "P", "In", "In", "In", "In", "In", "In", "P", "P", "P", "P", "P", "P", "In", "In", "In", "In", "In", "In", "P", "P", "P", "P", "P", "P", "Ti", "Ti", "Ti", "Si", "Ti", "Si", "Ti", "Si", "Si", "Si", "Si", "Si", "Si", "Ti", "Ti", "Ti", "Ti", "Ti", "Si", "Si", "Si", "Si", "Si", "Si", "Si", "Si", "Si", "Si", "Ti", "Ti", "Ti", "Ti", "Ti", "Si", "Si", "Si", "Si", "Si", "Si", "Si", "Si", "Si", "Si", "Ti", "Ti", "Ti", "Ti", "Ti", "Si", "Si", "Si", "Si", "Si", "Si", "Si", "Si", "Si", "Si", "Ti", "Ti", "Ti", "Ti", "Ti", "Si", "Si", "Si", "Si", "Si"], "cartesian_positions_angstrom": [[-6.215, -8.16, -15.938], [-10.367, -10.619, -15.919], [-6.227, -3.115, -15.897], [-2.043, -0.679, -15.883], [-2.089, -5.701, -15.872], [-8.304, -4.454, -15.244], [-4.155, -11.84, -15.286], [-8.284, -9.393, -15.075], [-4.134, -1.899, -15.01], [-4.167, -6.925, -15.054], [-6.211, -0.57, -14.569], [-2.164, -3.332, -14.494], [-6.206, -10.664, -14.5], [-6.198, -5.571, -14.467], [-10.389, -8.152, -14.465], [-8.282, -6.822, -14.084], [-8.287, -11.882, -14.065], [-4.11, -9.491, -14.071], [-4.215, -4.412, -13.574], [-6.339, -3.006, -13.258], [-6.195, -8.176, -13.241], [-2.087, -0.668, -13.214], [-2.067, -5.765, -13.154], [-10.323, -10.633, -13.118], [-8.86, -3.724, -12.956], [-7.809, -0.116, -12.982], [-8.327, -9.198, -12.372], [-4.102, -7.016, -12.34], [-4.237, -1.86, -12.203], [-8.297, -12.147, -11.81], [-8.405, -7.027, -11.8], [-4.083, -9.304, -11.804], [-8.378, -1.901, -11.708], [-6.324, -10.401, -10.698], [-6.143, -6.389, -10.533], [-2.199, -6.235, -10.334], [-10.37, -10.426, -10.322], [-6.179, -2.076, -10.247], [-2.269, -2.011, -10.28], [-6.195, -4.292, -8.98], [-6.284, -12.388, -8.9], [-6.261, -8.414, -8.938], [-2.107, -4.127, -8.866], [-6.257, 0.007, -8.804], [-10.43, -8.321, -8.834], [-8.31, -8.307, -7.403], [-8.306, -4.177, -7.441], [-4.206, -8.395, -7.406], [-4.177, -4.201, -7.358], [-4.144, 0.049, -7.352], [-0.048, -0.02, -7.382], [-8.342, -6.233, -5.922], [-8.342, -2.112, -5.926], [-4.178, -6.298, -5.915], [-4.177, -2.082, -5.921], [-8.349, -10.388, -5.899], [-4.176, -10.458, -5.905], [-6.262, -10.436, -4.428], [-6.262, -6.262, -4.428], [-10.436, -10.436, -4.428], [-2.087, -6.262, -4.428], [-2.087, -2.087, -4.428], [-6.262, -2.087, -4.428], [-6.262, -8.349, -2.952], [-6.262, -4.174, -2.952], [-10.436, -8.349, -2.952], [-2.087, -4.174, -2.952], [-6.262, -12.524, -2.952], [-10.436, -12.524, -2.952], [0.0, 0.0, -1.476], [-4.174, -8.349, -1.476], [-4.174, 0.0, -1.476], [-8.349, -8.349, -1.476], [-8.349, -4.174, -1.476], [-4.174, -4.174, -1.476], [-4.174, -10.436, 0.0], [-4.174, -6.262, 0.0], [-8.349, -10.436, 0.0], [-8.349, -6.262, 0.0], [-8.349, -2.087, 0.0], [-4.174, -2.087, 0.0], [-6.262, -2.087, 1.476], [-10.436, -10.436, 1.476], [-2.087, -2.087, 1.476], [-6.262, -10.436, 1.476], [-6.262, -6.262, 1.476], [-2.087, -6.262, 1.476], [-10.436, -12.524, 2.952], [-10.436, -8.349, 2.952], [-6.262, -12.524, 2.952], [-6.262, -8.349, 2.952], [-6.262, -4.174, 2.952], [-2.087, -4.174, 2.952], [-4.174, -4.174, 4.428], [-4.174, 0.0, 4.428], [-8.349, -4.174, 4.428], [0.0, 0.0, 4.428], [-4.174, -8.349, 4.428], [-8.349, -8.349, 4.428], [-4.163, -2.084, 5.883], [-8.36, -10.447, 5.908], [-8.365, -2.078, 5.906], [-4.132, -10.446, 5.951], [-4.226, -6.27, 5.881], [-8.423, -6.256, 5.866], [-2.147, -6.286, 7.372], [-2.099, -2.13, 7.401], [-6.338, -6.231, 7.325], [-6.248, -2.133, 7.35], [-10.387, -10.38, 7.494], [-6.267, -10.467, 7.376], [-6.439, -8.343, 8.753], [-6.573, -4.161, 8.819], [-2.399, -4.206, 8.825], [-6.005, -0.074, 8.869], [-10.446, -8.292, 8.981], [-2.007, -0.034, 8.923], [-4.404, -7.96, 10.193], [-8.127, 0.026, 10.183], [-8.729, -4.675, 10.326], [-4.56, -4.439, 10.336], [-8.28, -7.474, 10.348], [-4.012, -0.313, 10.529], [-3.768, -10.23, 11.34], [-4.302, -2.322, 12.068], [-8.227, -10.934, 12.34], [-2.998, -7.126, 12.438], [-6.958, -4.508, 12.461], [-8.378, -1.218, 12.481], [-5.376, -6.497, 12.629], [-9.84, -9.023, 12.641], [-5.672, -11.344, 12.684], [-3.127, -4.753, 12.68], [-9.189, -3.534, 13.072], [-7.653, -7.742, 13.185], [-6.315, -2.342, 13.405], [-3.511, -10.272, 13.566], [-5.601, -8.946, 13.95], [-9.775, -11.502, 13.946], [-9.682, -6.493, 14.019], [-1.793, -1.004, 13.936], [-5.161, -4.528, 14.095], [-3.478, -2.74, 14.572], [-7.665, -10.159, 14.671], [-7.608, -5.314, 14.714], [-3.476, -7.82, 14.739], [-7.704, -0.14, 14.721], [-9.738, -8.994, 15.373], [-5.567, -6.602, 15.38], [-5.59, -11.405, 15.355], [-1.437, -4.062, 15.485], [-5.477, -1.309, 15.495], [-3.416, -0.16, 15.973], [-7.68, -2.717, 15.794], [-3.516, -5.284, 16.052], [-7.68, -7.75, 16.045], [-3.48, -10.236, 16.119], [-1.358, -1.463, 16.654], [-5.59, -3.956, 16.638], [-9.758, -6.478, 16.726], [-5.578, -8.982, 16.742], [-9.712, -11.487, 16.69], [-3.479, -2.706, 17.375], [-7.651, -5.232, 17.476], [-3.481, -7.746, 17.483], [-7.651, -10.227, 17.464], [-7.652, -0.196, 17.456], [-5.561, -1.464, 18.04], [-1.396, -3.974, 18.058], [-5.57, -6.495, 18.11], [-9.742, -8.981, 18.102], [-5.558, -11.475, 18.097], [-7.65, -2.718, 18.719], [-3.489, -5.218, 18.772], [-7.662, -7.727, 18.801], [-3.48, -10.227, 18.793], [-3.471, -0.22, 18.741], [-5.58, -3.987, 19.466], [-9.748, -6.461, 19.508], [-5.572, -8.983, 19.52], [-9.732, -11.489, 19.47], [-1.386, -1.471, 19.459], [-3.491, -2.724, 20.056], [-7.655, -5.234, 20.158], [-3.478, -7.723, 20.103], [-7.662, -10.225, 20.143], [-7.647, -0.209, 20.132], [-1.416, -3.953, 20.857], [-5.561, -6.499, 20.901], [-9.741, -8.969, 20.87], [-5.568, -11.484, 20.839], [-5.562, -1.478, 20.833], [-3.489, -5.221, 21.568], [-7.665, -7.737, 21.612], [-3.485, -10.229, 21.451], [-3.477, -0.216, 21.427], [-7.646, -2.725, 21.438]]}}], "notes_on_the_results": {"notes": ["in cells 1, 2, 3 and 4 the two interfaces together are rich in the semiconductor's anions, as the search could choose among a face's endings and add atoms; a real contact with fewer to draw on could have another barrier", "at electron barriers under 0.09 eV the Fermi level is inside r²SCAN's own conduction band, whose electrons may hold the barrier up", "in 1 of its 4 cells the two crystals have mixed, so the interface isn't abrupt: the barrier there is that of the mixed layer found, and not of the contact's own crystal and face, and the interface energy includes the heat of that reaction, as far as this thin cell and short search let it go", "the search could add or remove atoms at the chemical potentials given, as if from a reservoir, and the interface energy includes what that gained; had the two crystals been their only source, with pure elements left over, the same cells would give 1.66 J/m², or less if those elements reacted in turn"]}, "run_times": ["structure search with the learned potential PET-MAD, 7 runs (136 to 204 atoms): 766 to 1,457 s each on 16 vCPUs (AMD EPYC).", "r²SCAN relaxation in our DFT code, 4 runs (136 to 197 atoms): 150 to 430 s each on 16 vCPUs (AMD EPYC).", "r²SCAN single point in our DFT code (193 atoms): 1,160 s on 16 vCPUs (Intel Xeon).", "r²SCAN single point in our DFT code, 3 runs (136 to 197 atoms): 188 to 507 s each on 16 vCPUs (AMD EPYC, Intel Xeon)."]}